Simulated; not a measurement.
{"formula": "RbUBr5", "space_group": "C2/c", "property": "effective masses", "method": {"name": "r²SCAN+U without spin–orbit coupling or phonons, as the bare bands' conductivity masses, averaged over each edge's carriers at 300 K", "program": "The DFT code and BoltzTraP2 26.3.1"}, "notes": ["A carrier's mass is the harmonic mean over directions.", "The distance to the next band is the least at one k-point, among the states within 0.1 eV of the edge.", "The moments are held in their order, which a real crystal may have lost at 300 K. Another order, even of nearly the same energy, can halve or double a heavy mass.", "Values are capped at 50 mₑ. A heavier mass is only rough, and the interpolation's noise can make it far too light.", "These masses can depend strongly on the U, and with the same U two codes differed by a quarter in one of our tests. Real carriers in such a crystal may hop as small polarons, which are left out.", "In reality an actinide's 5f bands are much changed by spin–orbit coupling and by correlation, which are left out, so the figures for any edge that is made of them are only a rough guide.", "Coordinates of k are in the reciprocal axes of the conventional cell.", "The remaining notes are on the crystal's structure and ground state.", "The ground state's moments on uranium are the spins alone, without the orbital moments that spin–orbit coupling brings. The real moments on uranium, and their order, may be quite different, or they may vanish.", "In our tests on UO₂, CeO₂ and CeF₃, the gap in r²SCAN+U was about 1 to 3 eV too narrow (against the measured gaps in Chen and Kaltsoyannis, J. Phys. Chem. C 126, 11426, 2022; Lukens et al., Chemical Science, 2023; and Itoh et al., Journal of Luminescence, 2009).", "With spin–orbit coupling a gap in r²SCAN+U is usually too narrow, so it needn't be nearer the real one than the gap without.", "r²SCAN+U can choose the wrong magnetic order, or give one to a crystal that really has none."], "caution": "Some of these results are doubtful; see the notes after them.", "structure": {"cell": {"a": 12.788, "b": 8.422, "c": 11.529, "beta": 113.74}, "sites": [["Rb", "4e", 0, 0.4792, 0.25], ["U", "4a", 0, 0, 0], ["Br", "4e", 0, 0.0573, 0.25], ["Br", "8f", 0.1016, 0.2941, 0.023], ["Br", "8f", 0.2071, 0.142, 0.6189]], "relaxed_in": "r²SCAN+U (U = 1 eV on uranium)", "starting_structure": "a calculated one from the Alexandria database"}, "values": {"electron_mass_mₑ": 39, "electron_masses_by_direction_mₑ": {"along a": 19, "along b": 41, "normal to the ab plane": "over 50"}, "electron_density_of_states_mass_mₑ": 15, "effective_density_of_conduction_states_at_300_K_per_cm3": 1.4e+21, "conduction_bottom_at": "zone-boundary point k = (0.5, 0.5, 0)", "distance_to_the_next_conduction_band_of_its_spin_eV": 0.21, "hole_mass_mₑ": 20, "hole_masses_by_direction_mₑ": {"along b": 13, "at 4° from a": 16, "at 4° from the normal to the ab plane": "over 50"}, "hole_density_of_states_mass_mₑ": 9.0, "effective_density_of_valence_states_at_300_K_per_cm3": 6.8e+20, "valence_top_at": "Γ", "distance_to_the_next_valence_band_of_its_spin_eV": 0.01}, "ground_state": {"method": "r²SCAN+U", "program": "dft", "energy_above_hull_meV_per_atom": 36, "magnetic_order": "antiferromagnetic", "kind_of_order_is_decided_in_this_method": false}, "notes_on_the_results": {"notes": ["Electrons, whose edge lies at the zone-boundary point k = (0.5, 0.5, 0): 19.2 mₑ along a, 41.1 along b and 48000 normal to the ab plane, with a harmonic mean of 39.3. Their density-of-states mass, with all bands and valleys, is 14.8 mₑ. At the edge's own wavevector, the next band of its spin lies 0.28 eV higher. Among the states within 0.1 eV of the edge, that vertical distance falls to about 0.21 eV.", "Holes, whose edge lies at Γ: 12.8 mₑ along b, 15.6 at 4° from a and 100 at 4° from the normal to the ab plane, with a harmonic mean of 19.7. Their density-of-states mass, with all bands and valleys, is 9.01 mₑ. At the edge's own wavevector, the next band of its spin lies 0.12 eV lower. Among the states within 0.1 eV of the edge, that vertical distance falls to about 0.01 eV.", "The gap of these bands, 1.87 eV, is well under HSE06's, 3.20, so their edges may be other states than the real ones, or have other shapes.", "The remaining notes are on the crystal's structure and ground state.", "The magnetic order is undecided, since the lowest states are too close to rank with confidence.", "The gap depends on the order: in r²SCAN+U and on the same k-points, another state, with a net moment of 2.0 μB per formula unit, has a gap that is 0.12 eV narrower."], "on_the_method": {"known_error": "We have no test on magnets or on bands as narrow as its electrons' and holes', whose masses depend strongly on the functional and the U, and whose real carriers often hop as small polarons."}}, "run_times": {"this_property": ["r²SCAN+U single point with band energies, 4 runs (14 atoms, 75 k-points, spin-polarised): from 77 s (bands at 50 k-points) to 3.5 min (bands at 320 k-points) on 16 vCPUs (Intel Xeon), summing to 9.8 min.", "BoltzTraP2, band interpolation and Boltzmann transport (14 atoms, 10 bands, 103 irreducible k-points): 4 s on 4 vCPUs (AMD EPYC).", "Together these used 2.6 vCPU-hours."]}}